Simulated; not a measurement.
{"formula": "TiIr5", "space_group": "Cmmm", "property": "relaxed structure and formation energy", "method": {"name": "r²SCAN", "program": "dft", "known_error": "On alloys and other crystals with few anions or none in our tests, it missed measured formation enthalpies by 0.05 eV per atom and volumes by 1.5% on average. Its competing phases and elements may have used any of our builds. Put on one zero, their energies agreed within 0.13 meV per atom in nine of ten, but about one magnetic run in fifty ended in another state."}, "notes": ["A learned potential took the relaxation's first steps, and DFT finished it. No distortion of lower symmetry was looked for, except any that an order of spins or orbitals brings, so the crystal may be unstable against one.", "The values with spin–orbit coupling rest on a further run, with no atom moved. All the others leave it out.", "The hull is built from a list of measured and predicted phases of these elements, in the same method. Most of those were relaxed by a learned potential and then loosely by DFT, which in a few left the potential's cell as it was.", "In our tests the cohesive energies of 22 transition metals missed by 0.4 eV per atom on average, and a compound carries its elements' errors in proportion.", "The states at the Fermi level are averaged over about 0.1 eV.", "A label such as Ir1 counts that element's sites, in the structure's order.", "The formation energy is relative to ω-Ti (lower in r²SCAN than its usual form) and fcc Ir.", "Our list of phases has no other structure of this formula, so none was compared."], "values": {"formation_energy_eV_per_atom": -0.494, "energy_above_hull_meV_per_atom": 40, "cohesive_energy_eV_per_atom": 7.21, "band_gap_eV": 0.0, "states_at_fermi_level_per_eV_per_atom": 0.79, "unenhanced_sommerfeld_coefficient_mJ_per_K2_per_mol_of_atoms": 1.86, "density_g_per_cm3": 19.56, "volume_Å3_per_atom": 14.28, "magnetic_order": "none", "formation_energy_with_spin_orbit_eV_per_atom": -0.493, "band_gap_with_spin_orbit_eV": 0.0, "states_at_fermi_level_with_spin_orbit_per_eV_per_atom": 0.8, "dimensions_of_bonding": 3, "is_polar": false, "nearest_neighbours_Å": {"Ir–Ir": 2.71, "Ti–Ir": 2.71}, "neighbours": {"Ti": "12 Ir (4 at 2.71, 4 at 2.72 and 4 at 2.73 Å) [cuboctahedron]", "Ir1": "8 Ir (4 at 2.71 and 4 at 2.73 Å) and 4 Ti at 2.72 Å [cuboctahedron]", "Ir2": "2 Ti at 2.71 Å and 10 Ir at 2.71 to 2.77 Å [cuboctahedron]", "Ir3": "10 Ir at 2.71 to 2.74 Å and 2 Ti at 2.73 Å [cuboctahedron]"}, "shortest_distances_of_other_pairs_Å": {"Ti–Ti": 3.84}, "lowest_mixture_of_other_formulas": [{"formula": "TiIr7", "space_group": "Fm-3m", "share_of_atoms": 0.667, "formation_energy_eV_per_atom": -0.409, "structure_is_from": "Alexandria"}, {"formula": "TiIr3", "space_group": "Pm-3m", "share_of_atoms": 0.333, "formation_energy_eV_per_atom": -0.782, "structure_is_from": "the Materials Project"}], "energy_above_that_mixture_meV_per_atom": 40}, "structure": {"cell": {"a": 3.841, "b": 11.603, "c": 3.844}, "sites": [["Ti", "2a", 0, 0, 0], ["Ir", "2c", 0.5, 0, 0.5], ["Ir", "4i", 0, 0.3358, 0], ["Ir", "4j", 0, 0.1677, 0.5]], "relaxed_in": "r²SCAN", "before_relaxation": {"source": "a calculated one from the Alexandria database", "space_group": "Cmmm", "cell": {"a": 3.867, "b": 11.691, "c": 3.868}, "sites": [["Ti", "2a", 0, 0, 0], ["Ir", "2c", 0.5, 0, 0.5], ["Ir", "4i", 0, 0.3357, 0], ["Ir", "4j", 0, 0.1675, 0.5]]}}, "notes_on_the_results": {"notes": ["The relaxed crystal is itself among the listed phases, one from Alexandria.", "No lower state came from starting with parallel or opposed spins."]}, "run_times": {"relaxation_and_ground_state": ["The learned potential PET-MAD, first guess at the structure, which DFT may not use (6 atoms): 11 s on 4 vCPUs (Intel Xeon).", "r²SCAN single point, 12 runs: from 7 s (6 atoms, 378 k-points, light settings) to 27 s (12 atoms, 200 k-points, spin-polarised, light settings) on 4 vCPUs (AMD EPYC), summing to 2.6 min.", "r²SCAN relaxation (6 atoms, 480 k-points, 5 steps): 14 s on 4 vCPUs (AMD EPYC).", "r²SCAN relaxation (6 atoms, 972 k-points, 4 steps): 8 s on 16 vCPUs (AMD EPYC).", "r²SCAN single point with band energies (6 atoms, 540 k-points, bands at 375 k-points): 6 s on 16 vCPUs (AMD EPYC).", "r²SCAN single point with density of states (6 atoms, 288 k-points, 2,304-point k-mesh for the density of states): 11 s on 4 vCPUs (AMD EPYC).", "r²SCAN+SOC single point with density of states (6 atoms, 288 k-points, 2,304-point k-mesh for the density of states): 13 s on 16 vCPUs (AMD EPYC).", "Together these used 20 vCPU-minutes."]}}